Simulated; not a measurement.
{"formula": "Ca3Mg2Zn", "space_group": "Cmcm", "property": "Bader charges", "method": {"name": "r²SCAN, with Bader's analysis of the density", "program": "our DFT code", "known_error": "In our tests on over 100 crystals, our DFT code's and VASP's mean charges of an element differed by 0.01 e in the median, and by about 0.3 e at most, in perchlorates, where our DFT code's match a calculation with all the electrons."}, "notes": ["Sites are numbered by element in the order of the structure's list, and are given only where an element's atoms differ by 0.05 e or more.", "A Bader charge is not an oxidation state: in a salt it's usually smaller, and in an alloy it also counts how the atoms share the space.", "Our own script averages the atoms' charges, and gives any maximum of the density on a bond between two like atoms of a non-metal or metalloid to those atoms.", "Electrons between the atoms, as in an electride, count as an atom's unless the density has a maximum there."], "caution": "The crystal's structure or ground state is in some doubt; see the notes after the results.", "structure": {"cell": {"a": 9.632, "b": 11.583, "c": 6.36}, "sites": [["Ca", "4c", 0, 0.0775, 0.25], ["Ca", "8g", 0.1773, 0.7678, 0.25], ["Mg", "8e", 0.3377, 0, 0], ["Zn", "4c", 0, 0.3398, 0.25]], "relaxed_in": "r²SCAN", "starting_structure": "a calculated one from the Alexandria database"}, "values": {"mean_charges_e": {"Ca": 1.02, "Mg": -0.1, "Zn": -2.86}, "charges_of_unlike_sites_e": {"Ca1": 1.14, "Ca2": 0.96}, "mean_basin_volumes_Å3": {"Ca": 21.6, "Mg": 29.6, "Zn": 53.4}}, "ground_state": {"method": "r²SCAN", "program": "our DFT code", "energy_above_hull_meV_per_atom": 95, "magnetic_order": "ferromagnetic", "kind_of_order_is_decided_in_this_method": false}, "notes_on_the_results": {"notes": ["The remaining notes are on the crystal's structure and ground state.", "Another structure of this formula, one from Alexandria in space group P4/mmm, lies 69 meV per atom below the crystal.", "The magnetic order is undecided, since the lowest states are too close to rank with confidence. DFT often gives a metal weak moments that the real one lacks, so this one's may not be real."]}, "run_times": {"this_property": ["Our DFT code, r²SCAN single point with Bader charges (12 atoms, 250 k-points, spin-polarised): 51 s on 16 vCPUs (AMD EPYC)."]}}